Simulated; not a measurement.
{"formula": "AcCH", "space_group": "C2/m", "property": "orbital make-up of the electronic states", "method": {"name": "r²SCAN, with Löwdin's projections of the states", "program": "our DFT code", "known_error": "In our tests on 61 crystals, our DFT code and VASP agreed within 0.05 eV on a centre and 1 point on a share nine times in ten, but another choice of orbitals often changes a share by 10 to 60% of itself, and typically moves a centre by 0.1 eV, or by 0.3 for an early metal's d and 0.7 for a metal's p."}, "notes": ["Our DFT code projects the states on free atoms' orbitals, made orthogonal by Löwdin's method, and our own script averages over energy, so counts and shares are approximate.", "A shell's centre is the mean energy of the middle 80% of its filled states, over all its element's atoms, and its marks are the means around their 10% and 90% points. Its count includes its share of the bonds, so a formally empty shell has one too.", "Energies are from the Fermi level, and states are counted down to −12 eV, or −17 for Ac 6d and C 2p. A shell may have gaps between its marks, so its centre is a mean and needn't be a level. Weight in a distant band can pull a mark far out, and the centre too.", "Densities of states are of both spins, and are converged to about 5%, except beside narrow peaks and in dips. Those at the Fermi level are averaged over about 0.1 eV, so beside a steep edge they take in its tail.", "The rest of the states lies in shells that aren't named, such as most elements' outer s, or in no orbital, as between the atoms. Most metals' empty p shells aren't projected on, so their neighbours' counts and shares take in part of that weight.", "The d shell of Ac is wide enough to take in part of the neighbours' states, so its weight in the filled states and at the Fermi level can be too high.", "The f shell of Ac is empty in the free atom, so its count is mixed in from other states, and its weight in the filled states and at the Fermi level depends much on the projection.", "The values leave out spin–orbit coupling."], "structure": {"cell": {"a": 7.608, "b": 4.158, "c": 6.962, "beta": 94.31}, "sites": [["Ac", "4i", 0.1485, 0, 0.2466], ["C", "4i", 0.433, 0, 0.0528], ["H", "4i", 0.1867, 0, 0.6137]], "relaxed_in": "r²SCAN", "starting_structure": "a calculated one from the Alexandria database"}, "values": {"filled_shells": {"Ac 6d": {"electrons_per_atom": 1.8, "centre_eV": -3.28, "lower_mark_eV": -7.8, "upper_mark_eV": -0.3}, "Ac 5f": {"electrons_per_atom": 0.3, "centre_eV": -3.56, "lower_mark_eV": -6.3, "upper_mark_eV": -0.4}, "C 2p": {"electrons_per_atom": 3.0, "centre_eV": -4.6, "lower_mark_eV": -10.6, "upper_mark_eV": -2.4}, "H 1s": {"electrons_per_atom": 1.1, "centre_eV": -4.05, "lower_mark_eV": -5.3, "upper_mark_eV": -3.3}}, "states_at_the_fermi_level_per_eV_per_atom": 0.3, "mean_states_per_eV_per_atom_in_ranges_from_the_fermi_level": {"−1.5 to 0 eV": 0.22, "−0.3 to 0 eV": 0.29, "0 to 0.3 eV": 0.31, "0 to 1.5 eV": 0.31}, "shares_at_the_fermi_level_percent": {"Ac 6d": 59, "C 2p": 25, "Ac 5f": 11, "H 1s": 1, "the rest": 4}, "states_at_the_fermi_level_per_eV_per_atom_of_its_element": {"Ac 6d": 0.54, "Ac 5f": 0.1, "C 2p": 0.23, "H 1s": 0.007}}, "ground_state": {"method": "r²SCAN", "program": "our DFT code", "energy_above_hull_meV_per_atom": 0, "magnetic_order": "none"}, "notes_on_the_results": {"notes": ["Within 1.5 eV of the Fermi level the density of states, per eV and atom and averaged over about 0.1 eV, is highest (0.34) at the upper end of that range. Within 1.5 eV of the Fermi level it is lowest (0.095) at the lower end of that range."]}, "run_times": {"this_property": ["Our DFT code, r²SCAN single point with density of states (6 atoms, 500 k-points, 3,240-point k-mesh for the density of states): 41 s on 16 vCPUs (Intel Xeon)."]}}